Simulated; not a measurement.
{"formula": "YSc2ZrAs4", "space_group": "P2/m", "property": "Bader charges", "method": {"name": "r²SCAN, with Bader's analysis of the density", "program": "our DFT code", "known_error": "In our tests on over 100 crystals, our DFT code's and VASP's mean charges of an element differed by 0.01 e in the median, and by about 0.3 e at most, in perchlorates, where our DFT code's match a calculation with all the electrons."}, "notes": ["A Bader charge is not an oxidation state: in a salt it's usually smaller, and in an alloy it also counts how the atoms share the space.", "Our own script averages the atoms' charges, and gives any maximum of the density on a bond between two like atoms of a non-metal or metalloid to those atoms.", "Electrons between the atoms, as in an electride, count as an atom's unless the density has a maximum there."], "values": {"mean_charges_e": {"Y": 1.76, "Sc": 1.66, "Zr": 1.77, "As": -1.72}, "mean_basin_volumes_Å3": {"Y": 14.8, "Sc": 11.2, "Zr": 14.8, "As": 29.7}}, "structure": {"cell": {"a": 6.781, "b": 3.925, "c": 6.807, "beta": 109.36}, "sites": [["Y", "1a", 0, 0, 0], ["Sc", "1e", 0.5, 0.5, 0], ["Sc", "1g", 0.5, 0, 0.5], ["Zr", "1f", 0, 0.5, 0.5], ["As", "2m", 0.2551, 0, 0.7447], ["As", "2n", 0.2601, 0.5, 0.2608]], "relaxed_in": "r²SCAN", "starting_structure": "a calculated one from the Alexandria database"}, "ground_state": {"method": "r²SCAN", "program": "our DFT code", "energy_above_hull_meV_per_atom": 20, "magnetic_order": "none"}, "run_times": {"this_property": ["Our DFT code, r²SCAN single point with Bader charges (8 atoms, 540 k-points): 12 s on 16 vCPUs (AMD EPYC)."]}}